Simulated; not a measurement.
{"series": "Capture at the (+2/+1) level of defects on a site of Si in 4H-SiC", "what_changes": "the atom that is put in", "about": "These values are gathered from the members' own records, and the series may have further members that aren't given here. A pair of members is compared in the methods that have both. The methods disagree on it if two put it in opposite orders, each by more than any stated margin, and it's otherwise too close to tell if one is within that margin. Signs are counted likewise. A percentage is null where the mean size is within the margin. Agreement between methods doesn't show that they're right.", "quantities": [{"quantity": "the level above the valence band, in eV", "methods_and_checks": ["DFT, in supercells of 120 to 224 sites, with the screened hybrid HSE06, r²SCAN with 1/ε∞ of exact exchange (DD-r²SCAN), the middle-range hybrid HISS and plain r²SCAN. Each has its own band edges and its own curves, along the line between the two charges' minima. A small v is a vacancy. HSE06's levels passed their lab check, missing 55 measured ones, mostly in Si, Ge and GaN, by 0.13 eV on average (10% of the gap), while HISS's and r²SCAN's failed it. HSE06's differences within a host missed by 0.14 eV, nearly their own mean size, its only three in oxides were about 0.4 eV too shallow, and no gate oxide or silicon nitride was checked."], "members": [{"member": "S_Si", "note": "It lies on the quasi-cubic site of Si. Its own record has further notes.", "HSE06": 2.09, "DD-r²SCAN": 2.11, "HISS": 2.33, "r²SCAN": 1.59}, {"member": "Mo_Si", "note": "It lies on the quasi-cubic site of Si.", "HSE06": 0.55, "DD-r²SCAN": 0.64, "HISS": 0.58, "r²SCAN": 0.32}, {"member": "Pd_Si", "note": "It lies on the hexagonal site of Si.", "HSE06": 0.35, "r²SCAN": 0.14}, {"member": "W_Si", "note": "It lies on the quasi-cubic site of Si.", "HSE06": 1.03, "DD-r²SCAN": 1.13, "HISS": 1.16, "r²SCAN": 0.76}, {"member": "Re_Si", "note": "It lies on the quasi-cubic site of Si. It's outside the gap in r²SCAN.", "HSE06": 0.21, "r²SCAN": -0.05}, {"member": "Os_Si", "note": "It lies on the quasi-cubic site of Si.", "HSE06": 0.33, "DD-r²SCAN": 0.51, "HISS": 0.45, "r²SCAN": 0.14}, {"member": "Pt_Si", "note": "It lies on the hexagonal site of Si.", "HSE06": 0.58, "DD-r²SCAN": 0.69, "HISS": 0.72, "r²SCAN": 0.33}]}, {"quantity": "the mean of the two charges' relaxation energies, in eV", "methods_and_checks": ["DFT, in supercells of 120 to 224 sites, with the screened hybrid HSE06, r²SCAN with 1/ε∞ of exact exchange (DD-r²SCAN), the middle-range hybrid HISS and plain r²SCAN. Each has its own band edges and its own curves, along the line between the two charges' minima. A small v is a vacancy. These missed their lab check: 20 in HSE06, mostly in GaN, were too large by 0.17 eV on average (53% of their mean), as an offset and not a factor, though changes within a host were good to 28%."], "members": [{"member": "S_Si", "note": "It lies on the quasi-cubic site of Si. Its own record has further notes. HSE06's, HISS's and r²SCAN's rest on an extended curve.", "HSE06": 1.16, "DD-r²SCAN": 1.1, "HISS": 1.37, "r²SCAN": 1.07}, {"member": "Mo_Si", "note": "It lies on the quasi-cubic site of Si.", "HSE06": 0.33, "DD-r²SCAN": 0.34, "HISS": 0.37, "r²SCAN": 0.3}, {"member": "Pd_Si", "note": "It lies on the hexagonal site of Si.", "HSE06": 0.28, "DD-r²SCAN": 0.28, "HISS": 0.32, "r²SCAN": 0.23}, {"member": "W_Si", "note": "It lies on the quasi-cubic site of Si.", "HSE06": 0.33, "DD-r²SCAN": 0.34, "HISS": 0.37, "r²SCAN": 0.31}, {"member": "Re_Si", "note": "It lies on the quasi-cubic site of Si.", "HSE06": 0.33, "DD-r²SCAN": 0.34, "HISS": 0.37, "r²SCAN": 0.29}, {"member": "Os_Si", "note": "It lies on the quasi-cubic site of Si.", "HISS": 0.28, "r²SCAN": 0.23}, {"member": "Pt_Si", "note": "It lies on the hexagonal site of Si.", "HSE06": 0.29, "DD-r²SCAN": 0.29, "HISS": 0.32}]}, {"quantity": "the classical barrier to capturing an electron, in eV, where the level is in the gap and the curves give one under 2.5", "methods_and_checks": ["DFT, in supercells of 120 to 224 sites, with the screened hybrid HSE06, r²SCAN with 1/ε∞ of exact exchange (DD-r²SCAN), the middle-range hybrid HISS and plain r²SCAN. Each has its own band edges and its own curves, along the line between the two charges' minima. A small v is a vacancy. These missed their lab check: half of 16 in HSE06 were 0.12 to 2.3 eV where the measured activation energy is under 0.09, so a high one doesn't show that the real capture is slow."], "members": [{"member": "S_Si", "note": "It lies on the quasi-cubic site of Si. Its own record has further notes. HSE06's, DD-r²SCAN's, HISS's and r²SCAN's rest on an extended curve.", "HSE06": 0.0, "DD-r²SCAN": 0.06, "HISS": 0.01, "r²SCAN": 0.0}, {"member": "Mo_Si", "note": "It lies on the quasi-cubic site of Si. HSE06's is over 2.5."}, {"member": "Pd_Si", "note": "It lies on the hexagonal site of Si. HSE06's is over 2.5."}, {"member": "W_Si", "note": "It lies on the quasi-cubic site of Si. HSE06's is over 2.5. r²SCAN's rests on an extended curve."}, {"member": "Re_Si", "note": "It lies on the quasi-cubic site of Si. HSE06's is over 2.5."}, {"member": "Os_Si", "note": "It lies on the quasi-cubic site of Si. HSE06's is over 2.5."}, {"member": "Pt_Si", "note": "It lies on the hexagonal site of Si. HSE06's is over 2.5."}]}, {"quantity": "the classical barrier to capturing a hole, in eV, where the level is in the gap and the curves give one under 2.5", "methods_and_checks": ["DFT, in supercells of 120 to 224 sites, with the screened hybrid HSE06, r²SCAN with 1/ε∞ of exact exchange (DD-r²SCAN), the middle-range hybrid HISS and plain r²SCAN. Each has its own band edges and its own curves, along the line between the two charges' minima. A small v is a vacancy. These missed their lab check: half of 16 in HSE06 were 0.12 to 2.3 eV where the measured activation energy is under 0.09, so a high one doesn't show that the real capture is slow."], "members": [{"member": "S_Si", "note": "It lies on the quasi-cubic site of Si. Its own record has further notes.", "r²SCAN": 0.08}, {"member": "Mo_Si", "note": "It lies on the quasi-cubic site of Si.", "HSE06": 0.04, "DD-r²SCAN": 0.07, "HISS": 0.03, "r²SCAN": 0.0}, {"member": "Pd_Si", "note": "It lies on the hexagonal site of Si.", "HSE06": 0.01, "DD-r²SCAN": 0.04, "HISS": 0.02, "r²SCAN": 0.01}, {"member": "W_Si", "note": "It lies on the quasi-cubic site of Si."}, {"member": "Re_Si", "note": "It lies on the quasi-cubic site of Si.", "HSE06": 0.01, "DD-r²SCAN": 0.01, "HISS": 0.01}, {"member": "Os_Si", "note": "It lies on the quasi-cubic site of Si.", "HSE06": 0.01, "DD-r²SCAN": 0.06, "HISS": 0.03, "r²SCAN": 0.01}, {"member": "Pt_Si", "note": "It lies on the hexagonal site of Si.", "HSE06": 0.08, "r²SCAN": 0.01}]}]}